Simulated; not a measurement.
{"formula": "Sr2CuTaO6", "space_group": "C2/m", "property": "band gap under pressure", "method": {"name": "r²SCAN, from cells of slightly less and more volume with the shape and atoms relaxed, at 0 K", "program": "dft", "known_error": "In our tests of r²SCAN on nine mostly stiff crystals without moments, the gap's dE/d ln V was on average 1.0 eV from the measured one and its dE/dP 7 meV per GPa, though a soft crystal's error per GPa can be many times that."}, "notes": ["The slopes leave out spin–orbit coupling, which can change them.", "The remaining notes are on the crystal's structure and ground state.", "In our tests on oxides and fluorides of Cu or Ag that is beyond divalent, the gap in r²SCAN was typically 45 to 65% narrower than HSE06's, which may itself be too wide."], "caution": "Some of these results are doubtful; see the notes after them.", "structure": {"cell": {"a": 10.465, "b": 5.33, "c": 5.331, "beta": 120.96}, "sites": [["Sr", "4i", 0.2502, 0, 0.7323], ["Cu", "2a", 0, 0, 0], ["Ta", "2d", 0, 0.5, 0.5], ["O", "4i", 0.2856, 0, 0.2241], ["O", "8j", 0.0386, 0.2404, 0.2777]], "relaxed_in": "r²SCAN", "starting_structure": "a calculated one from the Alexandria database"}, "values": {"gap_slope_with_pressure_meV_per_GPa": null, "gap_slope_with_log_volume_eV": null, "least_direct_gap_slope_with_log_volume_eV": null, "hydrostatic_bulk_modulus_GPa": 93.8}, "ground_state": {"method": "r²SCAN", "program": "dft", "energy_above_hull_meV_per_atom": 63, "band_gap_eV": 0.52, "band_gap_with_spin_orbit_eV": 0.53, "magnetic_order": "none"}, "notes_on_the_results": {"notes": ["With 2% less and more volume (steps of 0.02 in ln V), and the shape and atoms relaxed, the pressure changes by +2.04 and −1.71 GPa, which is a bulk modulus of 93.8 GPa. Each 1% of volume changes a by 0.59%, b by 0.11% and c by −0.07%, and the angles too.", "The r²SCAN gap changes by −173 meV when squeezed and by +32 meV when stretched. Those make no single slope. The squeezed side alone gives a dE/d ln V of 8.63 eV and the stretched side 1.58, and neither counts as a result.", "The least direct gap changes by −39 meV when squeezed and by +10 meV when stretched. Those make no single slope. The squeezed side alone gives a dE/d ln V of 1.93 eV and the stretched side 0.51, and neither counts as a result."]}, "run_times": {"this_property": ["r²SCAN relaxation in a fixed cell, 9 runs (10 atoms, 300 k-points): from 6 s (4 steps) to 14 s (2 steps) on 16 vCPUs, summing to 91 s.", "r²SCAN single point with band energies, 3 runs (10 atoms, 180 k-points): from 13 s (bands at 66 k-points) to 13 s (bands at 42 k-points) on 4 vCPUs (Intel Xeon), summing to 39 s.", "Together these used 27 vCPU-minutes."]}}